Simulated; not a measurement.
{"formula": "AsTeBr", "space_group": "P3m1", "property": "band gap", "method": {"name": "HSE06, without phonons or spin–orbit coupling, but for the values that name the coupling", "program": "dft", "known_error": "In our tests on 150 semiconductors to which it gave 1 to 4 eV, HSE06 missed the measured gap by 0.3 eV on average, and was up to about 1 eV too narrow in ionic ones."}, "notes": ["HSE06's band edges were sought on its k-mesh, at points where the ground state's bands lie at or near their edges, and where its own levels pointed to a narrower gap. So a place that symmetry doesn't fix is usually taken from those bands, and is only rough.", "The change that spin–orbit coupling makes to the gap is from HSE06 made self-consistent with it.", "In our tests on 16 gaps under 4 eV, HSE06 with the coupling was 0.2 eV narrower than measured on average, and it can be 1 eV narrower in an ionic crystal.", "Coordinates of k are in the reciprocal axes of the conventional cell."], "values": {"band_gap_eV": 1.44, "gap_type": "indirect", "valence_top_at": "near k = (0.03, 0.03, 0.5)", "conduction_bottom_at": "A", "least_direct_gap_eV": 1.49, "least_direct_gap_at": "A", "band_gap_with_spin_orbit_eV": 1.2, "least_direct_gap_with_spin_orbit_eV": 1.29}, "structure": {"cell": {"a": 3.939, "c": 6.406}, "sites": [["As", "1a", 0, 0, 0], ["Te", "1b", "1/3", "2/3", 0.2464], ["Br", "1c", "2/3", "1/3", 0.7203]], "relaxed_in": "r²SCAN+rVV10", "starting_structure": "a calculated one from the Open Quantum Materials Database"}, "ground_state": {"method": "r²SCAN+rVV10", "program": "dft", "energy_above_hull_meV_per_atom": 0, "band_gap_eV": 1.12, "band_gap_with_spin_orbit_eV": 0.92, "magnetic_order": "none"}, "notes_on_the_results": {"notes": ["At their nearest, the two edges' k-points lie 0.11 Å⁻¹ apart."]}, "run_times": {"this_property": ["HSE06 single point with band energies, 2 runs (3 atoms): 7 s (75 k-points, bands at 3 k-points) and 15 s (240 k-points, bands at 5 k-points) on 16 vCPUs.", "HSE06+SOC single point with band energies (3 atoms, 75 k-points, bands at 3 k-points): 34 s on 16 vCPUs (AMD EPYC).", "Together these used 15 vCPU-minutes."]}}